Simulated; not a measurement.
{"formula": "Cs2NaYbCl6", "space_group": "Fm-3m", "property": "a calculation that gave no result", "of": {"calculation": "the electrons' response", "settings": {"functional": "hse06"}}, "method": {"name": "the electrons' response in HSE06, for the crystal as relaxed in r²SCAN+rVV10", "program": "dft"}, "notes": ["The remaining notes are on the crystal's structure and ground state.", "r²SCAN binds trivalent Yb too weakly, by about 0.6 eV for each Yb atom beyond its usual error, and divalent YbCl₂ by 0.4, in our tests against measurement. It also puts Yb's filled 4f levels too high, which narrows the gap of a compound of divalent Yb or closes it.", "Beside the open 4f shell of trivalent Ce, Eu or Yb, the gap in r²SCAN+rVV10 usually opens at the 4f levels, and was 4 to 8 times too narrow in our tests on five oxides.", "With spin–orbit coupling a gap in r²SCAN+rVV10 is usually too narrow, so it needn't be nearer the real one than the gap without.", "r²SCAN+rVV10 can choose the wrong magnetic order, or give one to a crystal that really has none."], "caution": "The crystal's structure or ground state is in some doubt; see the notes after the results.", "structure": {"cell": {"a": 10.569}, "sites": [["Cs", "8c", 0.25, 0.25, 0.25], ["Na", "4a", 0, 0, 0], ["Yb", "4b", 0.5, 0.5, 0.5], ["Cl", "24e", 0.2559, 0, 0]], "relaxed_in": "r²SCAN+rVV10", "starting_structure": "a calculated one from the Materials Project"}, "ground_state": {"method": "r²SCAN+rVV10", "program": "dft", "energy_above_hull_meV_per_atom": 0, "magnetic_order": "antiferromagnetic", "kind_of_order_is_decided_in_this_method": false}, "notes_on_the_results": {"notes": ["The electrons, or their response, did not reach self-consistency.", "The remaining notes are on the crystal's structure and ground state.", "The magnetic order is undecided, since the lowest states are too close to rank with confidence. The spins lie 7.5 Å or more apart and hardly couple, so they would be paramagnetic at all but the lowest temperatures.", "A distortion to a lower symmetry strains the crystal by up to 0.5%, which is averaged out in the structure that is given."]}, "run_times": {"this_calculation": ["HSE06 single point (20 atoms, 16 k-points, spin-polarised): 5.4 min on 16 vCPUs (AMD EPYC).", "HSE06 DFPT permittivity and Born charges with their ground state, stopped by an error, 2 runs (20 atoms, 16 k-points, spin-polarised): 2.8 to 2.9 min each on 32 vCPUs (AMD EPYC).", "Together these used 4.5 vCPU-hours."]}}